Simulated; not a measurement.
{"property": "core-level binding energies and their shifts (XPS)", "surface": "bare Si(111), with adatoms and rest atoms (2×2)", "species": "AlMe3 (trimethylaluminium), after a reaction on the surface. It is split into C2H6Al (bonded to the surface's Si) and CH3 (bonded to the surface's Si). Within the adsorbate 1 Al–C bond opened. Within the slab 3 Si–Si bonds opened and 3 Si–Si bonds formed.", "structure_from": "r²SCAN+rVV10 in our DFT code relaxed it, after a search with a learned potential. That search was for the whole adsorbate and met this product on the way, so other products may lie lower, and the barrier to it wasn't calculated. In that functional it lies at -2.50 eV from the clean slab and the free adsorbate.", "series": ["Core levels of the products of the adsorption of the methylaluminium chlorides on bare Si(111), with adatoms and rest atoms (2×2), changing the number of Cl", "Core levels of the products of the adsorption of compounds of Al on bare Si(111), with adatoms and rest atoms (2×2), changing the ligands", "Core levels of the products of the adsorption of the compounds MMe3 on bare Si(111), with adatoms and rest atoms (2×2), changing the central atom M", "Core levels of the products of the adsorption of AlMe3 on Si(111), changing how the surface is ended"], "slab": "The slab was cut from the bulk crystal, with 3 bilayers, adatoms on T4 sites and an H-capped back. The lowest bilayer and its H are held. Here its cell has 75 Si, 21 H, Al and 3 C in all, on 1.54 nm², which makes 0.65 of the added species per nm². The (2×2) pattern is a model of the real face's larger 7×7 reconstruction.", "definition": "A binding energy is the energy that takes one electron out of that atom's core shell, with the other electrons relaxed and the nuclei held, as in the main line of an X-ray photoelectron spectrum (XPS). It counts from the clean face's vacuum level, with the substrate's own lines held where they are on the clean face, as spectra are aligned in practice. A measured spectrum counts from the sample's Fermi level, and so lies several eV lower, so it's the distances between the lines here, the substrate's included, that compare with one. A shift is this line less the other, so that a positive one is a higher binding energy. Its initial-state part is the change in the depth of the shell's Kohn–Sham level without a hole, and its final-state part is the rest, which is negative where the hole is better screened. Satellites, multiplets and vibrations are left out.", "method": "Plane-wave PAW DFT in VASP 6.6.1, in r²SCAN, HSE06 and PBEsol, all on that one structure, with a cutoff of 450 eV, real-space projectors, Gaussian smearing of 0.05 eV, a shifted 2×2 mesh, and the Coulomb kernel cut off across the vacuum. The PAW files are Si_GW, H, Al_GW and C. Each energy is the difference of two self-consistent total energies, with and without the hole (ΔSCF). The hole is spherical and has no spin, and the rest of the core is frozen. The runs have no spin. The electron leaves the slab. Our own classical correction turns the thin slab, with a hole in every cell, into a thick solid with one hole. It treats the hole as a charge in a layered dielectric (after Komsa and Pasquarello, Phys. Rev. Lett. 110, 095505, 2013), whose permittivity is the slab's own answer to a field in r²SCAN. With a hole the bands' fillings are held, with few or no empty bands, so VASP's warnings of too few bands and of their order are expected. The energy is minimised until a step gains under 3 meV, or for at most 16 steps (twice, if those still gain over 30), in PBEsol from the ground state's orbitals, and then in each other functional from the last one's. That aims at the state which grows out of the ground state, though where the hole pulls an empty level down, electrons can drift into it. HSE06 took one point of that mesh, plus r²SCAN's change from there to the whole mesh. Charges are Bader's, from critic2, and count the hole's own. They're only a rough guide to a shift, since a hole makes its atom's basin swell, and the border between two atoms of one element moves easily. So a species' gain of Bader electrons overstates what the hole draws from the slab, most of all where its atom is bonded to the surface. A bond here is a distance within about 0.4 Å of the sum of two covalent radii. For H that is 0.3 Å, so a line's fragment may be named without an H that bridges to the surface.", "scale": "The calculation gives only differences, so each functional is made to match one measured line of each element, which no shift depends on: Al 2p3/2 at 72.7 eV from the Fermi level in aluminium (as given by Preobrajenski et al., 2021), with HSE06 made to match r²SCAN on AlCl3 gas instead; C 1s at 290.84 eV in CH4 gas (as given by Wang and Chong, 2025); Si 2p3/2 at 107.1 eV in SiH4 gas (our estimate from the 107.3 eV that Ozaki et al., 2016 give for Si 2p, which we take for the doublet's centre). ", "known_errors": "Our lab check was on bare and ended faces of Si, Ge, diamond and SiC, small organic molecules on Si and Ge, and bare III–V faces. r²SCAN missed 31 measured shifts between two lines of one element in one sample by 0.12 eV on average, or 25% of their mean size (HSE06 by 0.12 eV and PBEsol by 0.14 eV), and by 0.6 at most, and had the right sign in 24 of the 25 of 0.2 eV or more. It missed 6 distances between lines of unlike elements by 0.17 eV on average, or 0.06% (HSE06 by 0.16 eV and PBEsol by 0.24 eV), and by 0.3 at most. In a change of those from one species or surface to another it missed by 0.23 eV, or 25% of the changes' mean size. That met our own marks. It had no case like this one, with such a species on this sort of substrate, so these values' errors may be larger. The scale of Al is set in a metallic crystal, and carries over to other materials less well. On such scales r²SCAN's binding energies of gases were off from measurements by -0.1 to +0.1 eV for Sn, -1.2 to -0.3 eV for Ti, -1.1 to -0.3 eV for Cr, +0.3 to +0.4 eV for Fe and +0.2 to +0.9 eV for Co (at most 0.3%), and no other element was tested. A distance between such a line and another element's has that error too, and shifts between like compounds should be surer. On the molecules by which we chose the PAW files, r²SCAN's shifts differed on average from those of all-electron PySCF, whose whole core relaxes, by 0.15 eV for Al (6%; 6 molecules; 0.09 eV in the final-state part alone), 0.05 eV for C (1%; 10 molecules; 0.03 eV in the final-state part alone) and 0.18 eV for Si (7%; 6 molecules; 0.11 eV in the final-state part alone). In tests on a few insulators and semiconductors, a line moved by 0.03 eV on average and 0.16 at most with the holes twice as far apart, at the same coverage (21 holes, in PBEsol); by 0.03 eV on average and 0.10 at most with a thicker slab (9 holes, in PBEsol); by 0.01 eV on average and 0.08 at most with a finer k-mesh (15 holes, in PBEsol); by 0.03 eV on average and 0.13 at most with a cutoff of 600 eV and exact projectors (9 holes, in r²SCAN). No shift of a surface species from a free molecule was checked against measurements, and such a one also has the error of the face's vacuum level. The lines are for this coverage, and include the field of the species in the other cells. In three PBEsol tests outside metals, a quarter of the coverage moved a line by 0.14 to 0.37 eV, or 14 to 27% of the species' change to the vacuum level. A line also depends on its structure: bonds 0.02 Å shorter moved one molecule's Hf 4f by 0.22 eV.", "substrate": {"about": "Its own lines are of a hole on one atom near the clean slab's middle, which is only 4 Å under its outermost atoms, moved by their initial-state shifts to the mean of that element's atoms there.", "binding_energy_eV": {"Si 2p3/2": {"r²SCAN": 104.08, "HSE06": 104.1, "PBEsol": 104.23}}, "electronic_permittivity_in_the_slab's_middle_in_r²SCAN": 14.3, "change_of_the_vacuum_level_from_the_clean_face's_in_r²SCAN_eV": -0.03}, "lines": [{"line": "Al 2p3/2", "atom": "Al1", "which_is": "Al in C2H6Al, bonded to 2 C, and to 2 Si of the surface", "atoms_like_it_with_itself": 1, "bond_lengths_ang": {"C": [1.97, 1.97], "surface Si": [2.6, 2.7]}, "height_over_the_clean_face's_outermost_heavy_atom_ang": 1.0, "binding_energy_eV": {"r²SCAN": 76.88, "HSE06": 76.8, "PBEsol": 76.91}, "shifts": [{"from": "free AlMe3's Al bonded to 3 C", "eV": {"r²SCAN": -2.46, "HSE06": -2.51, "PBEsol": -2.41}, "initial-state_part_in_r²SCAN_eV": 0.27, "final-state_part_in_r²SCAN_eV": -2.73}], "in_r²SCAN": {"bader_charge_without_and_with_the_hole_e": [2.1, 1.42], "species'_gain_of_bader_electrons_with_the_hole": 1.21, "correction_for_the_hole's_images_already_included_eV": 2.01}}, {"line": "C 1s", "atom": "C2", "which_is": "C in CH3, bonded to 3 H, and to Si of the surface", "atoms_like_it_with_itself": 1, "bond_lengths_ang": {"H": [1.09, 1.09, 1.09], "surface Si": [1.89]}, "height_over_the_clean_face's_outermost_heavy_atom_ang": 0.8, "binding_energy_eV": {"r²SCAN": 288.56, "HSE06": 288.52, "PBEsol": 288.6}, "shifts": [{"from": "free AlMe3's C bonded to 3 H and Al", "eV": {"r²SCAN": -0.89, "HSE06": -0.96, "PBEsol": -0.94}, "initial-state_part_in_r²SCAN_eV": 1.14, "final-state_part_in_r²SCAN_eV": -2.03}], "in_r²SCAN": {"bader_charge_without_and_with_the_hole_e": [-0.77, -1.39], "species'_gain_of_bader_electrons_with_the_hole": 0.27, "correction_for_the_hole's_images_already_included_eV": 2.01}}, {"line": "C 1s", "atom": "C3", "which_is": "C in C2H6Al, bonded to 3 H and Al", "atoms_like_it_with_itself": 2, "bond_lengths_ang": {"H": [1.09, 1.1, 1.1], "Al": [1.97]}, "height_over_the_clean_face's_outermost_heavy_atom_ang": 2.1, "binding_energy_eV": {"r²SCAN": 287.54, "HSE06": 287.52, "PBEsol": 287.67}, "shifts": [{"from": "free AlMe3's C bonded to 3 H and Al", "eV": {"r²SCAN": -1.91, "HSE06": -1.96, "PBEsol": -1.88}, "initial-state_part_in_r²SCAN_eV": -0.01, "final-state_part_in_r²SCAN_eV": -1.9}], "in_r²SCAN": {"bader_charge_without_and_with_the_hole_e": [-0.65, -1.34], "species'_gain_of_bader_electrons_with_the_hole": 0.25, "range_of_the_like_atoms'_initial-state_shifts_from_this_one_eV": [0.0, 0.07], "correction_for_the_hole's_images_already_included_eV": 2.24}}, {"line": "Si 2p3/2", "atom": "Si4", "which_is": "surface Si bonded to 3 Si, and to Al of the species", "atoms_like_it_with_itself": 2, "bond_lengths_ang": {"Si": [2.36, 2.41, 2.43], "species Al": [2.6]}, "height_over_the_clean_face's_outermost_heavy_atom_ang": -1.0, "binding_energy_eV": {"r²SCAN": 103.4, "HSE06": 103.44, "PBEsol": 103.65}, "shifts": [{"from": "the substrate's own line", "eV": {"r²SCAN": -0.67, "HSE06": -0.67, "PBEsol": -0.58}, "initial-state_part_in_r²SCAN_eV": -0.66, "final-state_part_in_r²SCAN_eV": -0.01}], "in_r²SCAN": {"bader_charge_without_and_with_the_hole_e": [-0.27, -1.39], "correction_for_the_hole's_images_already_included_eV": 1.82}}, {"line": "Si 2p3/2", "atom": "Si5", "which_is": "surface Si bonded to 3 Si, and to C of the species", "atoms_like_it_with_itself": 1, "bond_lengths_ang": {"Si": [2.37, 2.38, 2.39], "species C": [1.89]}, "height_over_the_clean_face's_outermost_heavy_atom_ang": -1.1, "binding_energy_eV": {"r²SCAN": 104.13, "HSE06": 104.16, "PBEsol": 104.27}, "shifts": [{"from": "the substrate's own line", "eV": {"r²SCAN": 0.06, "HSE06": 0.05, "PBEsol": 0.05}, "initial-state_part_in_r²SCAN_eV": -0.18, "final-state_part_in_r²SCAN_eV": 0.24}], "in_r²SCAN": {"bader_charge_without_and_with_the_hole_e": [0.84, -0.67], "correction_for_the_hole's_images_already_included_eV": 1.82}}, {"line": "Si 2p3/2", "atom": "Si6", "which_is": "surface Si bonded to 5 Si", "atoms_like_it_with_itself": 1, "bond_lengths_ang": {"Si": [2.28, 2.33, 2.36, 2.46, 2.47]}, "height_over_the_clean_face's_outermost_heavy_atom_ang": -2.3, "binding_energy_eV": {"r²SCAN": 104.05, "HSE06": 104.07, "PBEsol": 104.19}, "shifts": [{"from": "the substrate's own line", "eV": {"r²SCAN": -0.02, "HSE06": -0.03, "PBEsol": -0.04}, "initial-state_part_in_r²SCAN_eV": 0.04, "final-state_part_in_r²SCAN_eV": -0.06}], "in_r²SCAN": {"bader_charge_without_and_with_the_hole_e": [-0.47, -1.49], "correction_for_the_hole's_images_already_included_eV": 1.79}}, {"line": "Si 2p3/2", "atom": "Si7", "which_is": "surface Si bonded to 5 Si", "atoms_like_it_with_itself": 1, "bond_lengths_ang": {"Si": [2.44, 2.46, 2.47, 2.54, 2.57]}, "height_over_the_clean_face's_outermost_heavy_atom_ang": -1.1, "binding_energy_eV": {"r²SCAN": 104.63, "HSE06": 104.71, "PBEsol": 104.72}, "shifts": [{"from": "the substrate's own line", "eV": {"r²SCAN": 0.55, "HSE06": 0.61, "PBEsol": 0.49}, "initial-state_part_in_r²SCAN_eV": 0.71, "final-state_part_in_r²SCAN_eV": -0.16}], "in_r²SCAN": {"bader_charge_without_and_with_the_hole_e": [-0.12, -1.04], "correction_for_the_hole's_images_already_included_eV": 1.78}}, {"line": "Si 2p3/2", "atom": "Si8", "which_is": "surface Si bonded to 4 Si", "atoms_like_it_with_itself": 2, "bond_lengths_ang": {"Si": [2.37, 2.39, 2.39, 2.41]}, "height_over_the_clean_face's_outermost_heavy_atom_ang": -1.9, "binding_energy_eV": {"r²SCAN": 104.05, "HSE06": 104.09, "PBEsol": 104.22}, "shifts": [{"from": "the substrate's own line", "eV": {"r²SCAN": -0.03, "HSE06": -0.02, "PBEsol": 0.0}, "initial-state_part_in_r²SCAN_eV": -0.06, "final-state_part_in_r²SCAN_eV": 0.03}], "in_r²SCAN": {"bader_charge_without_and_with_the_hole_e": [0.06, -1.36], "range_of_the_like_atoms'_initial-state_shifts_from_this_one_eV": [0.0, 0.17], "correction_for_the_hole's_images_already_included_eV": 1.79}}, {"line": "Si 2p3/2", "atom": "Si9", "which_is": "surface Si bonded to 4 Si", "atoms_like_it_with_itself": 1, "bond_lengths_ang": {"Si": [2.44, 2.47, 2.48, 2.57]}, "height_over_the_clean_face's_outermost_heavy_atom_ang": 0.1, "binding_energy_eV": {"r²SCAN": 104.42, "HSE06": 104.54, "PBEsol": 104.56}, "shifts": [{"from": "the substrate's own line", "eV": {"r²SCAN": 0.34, "HSE06": 0.44, "PBEsol": 0.34}, "initial-state_part_in_r²SCAN_eV": 0.59, "final-state_part_in_r²SCAN_eV": -0.25}], "in_r²SCAN": {"bader_charge_without_and_with_the_hole_e": [0.18, -0.6], "correction_for_the_hole's_images_already_included_eV": 1.78}}], "agreement_of_the_functionals": {"shifts_whose_sign_they_agree_on": 6, "shifts_whose_sign_they_disagree_on": 0, "other_shifts_within_0.1_eV_of_zero_in_one_or_more": 3, "their_mean_span": "0.07 eV, or 9% of the shifts' mean size"}, "clean_face's_top_atoms'_binding_energies_in_r²SCAN_eV": ["Si bonded to 4 Si, 0.0 Å deep: 104.58", "Si bonded to 3 Si, 0.7 Å deep: 103.16", "Si bonded to 4 Si, 1.3 Å deep: 104.15", "Si bonded to 4 Si, 1.8 Å deep: 104.14"], "structure": {"about": "In Å, with z along the outward normal. The atoms with lines are numbered, and the rest of the species and the slab's nearest atoms follow.", "cell_ang": [[13.315, 0.0, 0.0], [-6.657, 11.531, 0.0], [0.0, 0.0, 23.0]], "atoms": ["Al1 0.00 0.00 0.00", "C2 1.54 4.73 -0.21", "C3 -0.88 1.41 1.05", "Si4 1.43 0.85 -2.00", "Si5 1.58 4.76 -2.10", "Si6 -2.96 4.81 -3.34", "Si7 -5.12 4.84 -2.16", "Si8 0.41 2.83 -2.89", "Si9 -2.91 4.69 -0.88", "C 0.89 -1.44 1.01", "H 1.72 -1.92 0.50", "H 0.18 -2.23 1.30", "H 1.28 -1.01 1.94", "H 2.06 3.84 0.15", "H 0.51 4.70 0.15", "H 2.04 5.61 0.20", "H -1.50 2.10 0.47", "H -1.53 0.96 1.81", "H -0.13 2.01 1.58", "Si -2.97 4.73 -5.61", "Si -1.86 6.51 -2.19", "Si 0.36 -0.99 -3.03", "Si -1.91 2.98 -2.30", "Si 0.39 2.81 -5.26", "Si 0.40 6.66 -2.86", "Si 3.83 4.69 -2.87", "Si 3.72 1.00 -2.77", "Si -6.38 2.84 -2.78", "Si -6.22 6.70 -3.36", "Si -6.29 6.73 -0.93", "Si -1.69 -0.90 -1.90", "Si -5.26 8.54 -2.28", "Si -8.50 2.85 -1.74", "Si -4.02 6.72 -6.16"]}, "run_times": ["the ground state of a slab in VASP, in PBEsol and then r²SCAN, with its answer to a field (100 atoms): 818 s on 16 vCPUs (AMD EPYC).", "the ground state of a slab in VASP, in PBEsol and then r²SCAN and then HSE06 (100 atoms): 920 s on 16 vCPUs (AMD EPYC).", "a core hole of a slab in VASP, in PBEsol and then r²SCAN, 9 runs (100 atoms): 297 to 451 s each on 16 vCPUs (AMD EPYC, Intel Xeon).", "a core hole of a slab in VASP, in PBEsol and then r²SCAN and then HSE06, 9 runs (100 atoms): 478 to 865 s each on 16 vCPUs (AMD EPYC, Intel Xeon)."]}